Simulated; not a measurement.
{"formula": "Np2OCl8", "space_group": "Immm", "property": "band gap", "method": {"name": "HSE06, without phonons or spin–orbit coupling", "program": "dft", "known_error": "We have no test on such magnets, and in our tests on four magnetic dioxides of actinides HSE06 missed the measured gap by 0.3 eV on average."}, "notes": ["Whether the gap is direct is judged in the zone of the magnetic cell, which is twice as large as the crystal's primitive cell and folds its bands.", "Spin–orbit coupling, which is left out, splits a partly filled f shell, and may change this gap markedly.", "The remaining notes are on the crystal's structure and ground state.", "A partly filled 5f shell has several states in r²SCAN, and a calculation can end in one that is up to 0.1 eV per atom above the lowest, with another gap and another ranking of the magnetic orders.", "The ground state's moments on neptunium are the spins alone, without the orbital moments that spin–orbit coupling brings. The real moments on neptunium, and their order, may be quite different, or they may vanish.", "r²SCAN puts the filled 5f levels of neptunium too high and the empty ones too low, so the real gap may be much wider than r²SCAN's, as it was by 1.5 to 2 eV in our tests of three dioxides.", "r²SCAN+rVV10 can choose the wrong magnetic order, or give one to a crystal that really has none."], "caution": "The crystal's structure or ground state is in some doubt; see the notes after the results.", "values": {"band_gap_eV": 2.81, "gap_type": "indirect", "least_direct_gap_eV": 2.84, "band_gap_with_spin_orbit_eV": null}, "structure": {"cell": {"a": 5.364, "b": 9.928, "c": 13.045}, "sites": [["Np", "4i", 0, 0, 0.1553], ["O", "2a", 0, 0, 0], ["Cl", "4i", 0, 0, 0.3439], ["Cl", "4j", 0.5, 0, 0.1443], ["Cl", "8l", 0, 0.2481, 0.1488]], "relaxed_in": "r²SCAN+rVV10", "starting_structure": "a calculated one from the Alexandria database"}, "ground_state": {"method": "r²SCAN+rVV10", "program": "dft", "energy_above_hull_meV_per_atom": 74, "band_gap_eV": 1.11, "band_gap_with_spin_orbit_eV": 0.91, "magnetic_order": "antiferromagnetic"}, "notes_on_the_results": {"notes": ["HSE06 with spin–orbit coupling isn't set up here for magnets. The change that the coupling makes in r²SCAN+rVV10 would leave a gap of 2.61 eV, but what it does to this partly filled shell there needn't hold in HSE06.", "The remaining notes are on the crystal's structure and ground state.", "The crystal's relaxation moved far from the starting structure.", "In its magnetic order, a distortion strains the crystal by up to 0.3%, which is averaged out in the structure that is given."]}, "run_times": {"this_property": ["HSE06 single point with band energies, 2 runs (22 atoms, 15 k-points, bands at 5 k-points, spin-polarised): 5.1 to 19 min each on 32 vCPUs (AMD EPYC).", "PBEsol+U single point, 2 runs (22 atoms, 5 k-points, spin-polarised): 37 to 43 s each on 4 vCPUs (Intel Xeon).", "PBEsol+U single point (22 atoms, 5 k-points, spin-polarised): 39 s on 16 vCPUs (Intel Xeon).", "PBEsol+U search for the lowest filling of the orbitals (22 atoms, 5 k-points, spin-polarised, light settings): 5.3 min on 4 vCPUs (Intel Xeon).", "Together these used 14 vCPU-hours."]}}